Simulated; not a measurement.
{"material": "amorphous SiO₂/largely crystalline HfO₂ with an oxide layer of Y", "family": "dipole layers between amorphous silica and largely crystalline hafnia", "design": {"dopant": "Y", "codopant": null, "share": 50}, "added_cations_1e14_per_cm2": {"Y": 7.26}, "method": "Learned potentials made this structure. NEP89 quenched the two films, and PET-MAD relaxed them, and then, with every mass set to 25 u, melted the middle of the stack at 5000 K, held it at 3200 K for 4.5 ps, cooled it to 1400 K in 9 ps and then to 100 K, and relaxed it. r²SCAN at 500 eV (PAW, Γ point, dipole correction) then relaxed it for up to 12 steps, towards 0.12 eV/Å. Atoms tagged 0 stayed where the potentials put them, and those tagged 2 moved as one body. The undoped stacks' and crystalline oxides' values were calculated beforehand in the DFT code, with the same PAW files. A threshold shift is the vacuum step of a blank, which is the same stack with a layer of HfO₂, less this stack's.", "check_against_measurements": "This method missed its check: for six elements, differences between mean shifts were 0.32 V off, where 0.25 was allowed and predicting no change gives 0.44. That supports a large change's direction, and not its size. The other quantities are unchecked. Measured with Y alone, in other stacks: −0.14 V for 0.1 nm of its oxide, and −0.22 V for 0.7 nm (Zheng et al., IEEE Transactions on Electron Devices, 2022).", "limits": "There is no silicon channel, gate metal or fixed charge, and the layer was put at the interface by hand. The potentials have no explicit long-range electrostatics. PET-MAD's energies favour large dipoles more than r²SCAN's do, so it probably exaggerates differences between layers. The slab's free faces can set its gap. The melt's height is fixed by an assumed volume for each oxide, which the added thickness mostly repeats.", "note": "This is one small glass. Its step scatters from glass to glass by 0.6 to 1.2 V, depending on the layer, so only the mean of many is a prediction. A state's shares are as the DFT code divides it among the atoms, and another division would give other shares.", "zero_of_the_shifts": "The blank only adds HfO₂ to HfO₂, which should shift nothing, yet its vacuum step lies 0.26 ± 0.05 V from that of the stack with no layer, for an unknown cause. So the zero of these shifts is unsure by about that much, and those from the blank were mostly more negative than the measured ones.", "threshold_shift_of_all_cells_V": {"mean": -0.468, "standard_error": 0.07, "cells": 128, "mean_from_the_stack_with_no_layer": -0.203}, "r2SCAN": {"vacuum_step_hafnia_less_silica_eV": -0.4, "slab_gap_eV": 3.884, "highest_filled_state_shares": {"Si": 0.0, "O": 0.94, "Hf": 0.04, "Y": 0.02}, "lowest_empty_state_shares": {"Si": 0.16, "O": 0.66, "Hf": 0.02, "Y": 0.16}, "threshold_shift_V": -1.079, "largest_force_left_eV_per_angstrom": 0.095, "dopants": {"Y": {"effective_coordination_number": 4.85, "oxygen_bond_angstrom": 2.238, "share_of_its_oxygens_on_Si": 0.46, "share_of_its_oxygens_on_Hf": 0.5}}, "Si_O_Si_bridges": 42, "oxygens_on_one_Si": 12, "O_O_bonds": 0}, "structure_from_the_learned_potentials": {"cell_angstrom": [10.5, 10.5, 29.0], "elements": "Si O Si O O O O O O Si O O Si O O O Si O O O Si O O O Si O O O O O Si O Si Si Si Si Si Si O O O O O Si Si O O O Si O O Si O Si Si O O Si O Si O O O O Si O O O O O Si O O Hf O O O O O O O O Hf Hf O Hf O O Hf O O O O O O O O O Hf Hf Hf Hf Hf Hf Hf O Hf O O O O O Hf Hf Hf Hf O O O Hf O O O Hf O O O Hf O O O O O Hf Hf O O O O Hf O Hf O O O O O Y Y O O Y O Y Y O Y Y O O O Y O O", "tags": "00101001100001000111111100000101000011100011011011010110011001000110111021122122111211212121211222121211122111121121221122221122221212211212122111111111111111111111", "positions_angstrom": [[4.132, 8.754, 5.912], [2.688, 8.373, 5.21], [9.549, 9.842, 12.198], [7.721, 10.191, 6.274], [8.12, 9.595, 11.418], [3.812, 10.216, 6.52], [1.936, 1.716, 6.031], [4.135, 4.306, 10.388], [4.558, 6.936, 11.853], [5.612, 3.394, 6.624], [0.353, 2.418, 8.12], [10.269, 0.332, 6.627], [8.254, 7.881, 8.448], [9.6, 2.788, 10.299], [8.756, 3.938, 7.883], [3.432, 5.638, 8.33], [9.342, 2.672, 8.714], [6.06, 8.475, 10.285], [4.383, 9.604, 11.756], [4.468, 1.827, 10.356], [4.589, 8.218, 10.86], [6.568, 3.355, 10.834], [6.494, 2.446, 13.395], [1.425, 6.66, 10.139], [0.407, 1.832, 6.582], [3.043, 1.366, 8.3], [9.001, 9.326, 8.43], [4.945, 4.82, 6.201], [0.233, 7.231, 5.532], [2.241, 8.399, 12.07], [9.237, 6.753, 5.97], [3.593, 7.929, 9.634], [8.638, 3.799, 6.256], [2.546, 6.866, 8.955], [3.883, 5.871, 6.776], [1.753, 7.31, 6.058], [1.081, 7.392, 11.615], [6.797, 3.728, 12.44], [2.429, 10.469, 10.424], [9.83, 2.774, 5.755], [2.514, 5.866, 5.88], [5.71, 3.415, 8.228], [1.811, 2.408, 10.532], [2.762, 9.902, 11.922], [7.04, 8.724, 6.054], [8.229, 4.224, 12.951], [2.588, 0.444, 13.086], [8.46, 1.379, 8.236], [5.245, 3.3, 9.857], [10.384, 0.661, 11.622], [4.424, 7.41, 6.8], [7.421, 8.172, 11.095], [5.634, 8.903, 5.25], [5.698, 6.547, 12.978], [0.288, 2.221, 11.288], [9.16, 6.843, 7.593], [8.917, 5.226, 5.543], [2.939, 1.392, 9.876], [8.231, 7.325, 9.962], [3.354, 1.25, 6.732], [6.888, 8.104, 7.576], [10.282, 8.37, 11.8], [7.098, 3.296, 5.959], [4.581, 2.198, 6.22], [8.854, 0.055, 7.386], [9.413, 6.199, 15.343], [7.089, 7.308, 12.443], [1.863, 7.658, 7.677], [5.762, 4.938, 12.81], [2.498, 4.856, 16.243], [9.226, 7.147, 16.591], [8.114, 7.74, 5.308], [9.358, 1.452, 23.735], [9.709, 10.216, 19.654], [0.303, 5.102, 19.443], [6.549, 1.45, 23.786], [9.359, 4.954, 23.733], [8.286, 8.356, 20.107], [1.619, 3.201, 21.974], [4.114, 8.45, 23.736], [8.207, 8.396, 16.273], [2.6, 1.229, 16.304], [1.738, 8.505, 18.328], [0.153, 10.199, 23.362], [8.37, 3.272, 17.99], [4.519, 3.137, 19.713], [4.109, 1.457, 23.731], [8.376, 6.509, 17.949], [7.986, 1.451, 22.262], [5.512, 4.98, 19.816], [4.15, 6.7, 21.777], [0.609, 10.235, 18.096], [9.364, 8.452, 23.736], [8.294, 4.968, 20.08], [3.09, 10.179, 18.278], [4.106, 4.954, 23.737], [6.548, 4.95, 23.787], [4.144, 3.208, 21.776], [6.885, 4.884, 18.21], [5.403, 6.701, 23.362], [3.981, 10.258, 16.337], [2.737, 4.952, 22.26], [9.663, 3.254, 19.554], [9.597, 6.728, 19.68], [4.322, 6.68, 19.669], [6.869, 3.201, 21.973], [0.156, 6.701, 23.358], [0.668, 3.083, 17.92], [5.609, 1.303, 19.834], [8.281, 1.61, 20.062], [0.29, 1.503, 19.879], [9.395, 3.2, 21.779], [1.957, 4.708, 18.258], [7.105, 1.48, 18.308], [7.986, 4.951, 22.262], [4.458, 10.156, 19.746], [9.398, 10.2, 21.778], [1.299, 4.952, 23.784], [3.161, 3.086, 18.258], [1.801, 1.422, 18.461], [1.298, 1.45, 23.79], [6.555, 8.452, 23.788], [6.872, 10.2, 21.97], [5.398, 3.201, 23.36], [2.817, 6.644, 18.218], [8.265, 10.266, 18.31], [6.874, 6.702, 21.976], [5.406, 10.199, 23.36], [1.622, 10.202, 21.974], [4.148, 10.198, 21.779], [0.325, 8.38, 19.838], [9.398, 6.702, 21.776], [5.524, 6.658, 17.892], [2.741, 8.452, 22.262], [2.735, 1.452, 22.263], [3.028, 1.411, 20.156], [3.003, 4.902, 20.099], [1.625, 6.703, 21.968], [5.242, 6.989, 14.426], [0.149, 3.2, 23.362], [3.153, 8.482, 16.332], [7.99, 8.451, 22.263], [1.305, 8.45, 23.785], [2.949, 8.427, 20.099], [1.162, 6.083, 12.557], [5.84, 3.109, 18.153], [10.227, 3.457, 15.058], [1.83, 2.987, 15.25], [6.994, 8.451, 18.288], [6.74, 4.79, 16.258], [3.304, 3.16, 13.538], [8.031, 3.32, 15.458], [7.518, 1.386, 16.237], [4.1, 6.464, 16.168], [7.51, 10.105, 15.095], [5.604, 10.235, 17.666], [2.623, 4.327, 11.885], [10.022, 5.051, 13.635], [5.247, 0.023, 14.776], [9.17, 10.063, 13.726], [0.116, 7.422, 17.437], [4.595, 1.382, 13.176], [0.581, 3.317, 12.426], [5.47, 8.43, 19.858]]}, "structure_after_r2SCAN": {"cell_angstrom": [10.5, 10.5, 29.0], "elements": "Si O Si O O O O O O Si O O Si O O O Si O O O Si O O O Si O O O O O Si O Si Si Si Si Si Si O O O O O Si Si O O O Si O O Si O Si Si O O Si O Si O O O O Si O O O O O Si O O Hf O O O O O O O O Hf Hf O Hf O O Hf O O O O O O O O O Hf Hf Hf Hf Hf Hf Hf O Hf O O O O O Hf Hf Hf Hf O O O Hf O O O Hf O O O Hf O O O O O Hf Hf O O O O Hf O Hf O O O O O Y Y O O Y O Y Y O Y Y O O O Y O O", "tags": "00101001100001000111111100000101000011100011011011010110011001000110111021122122111211212121211222121211122111121121221122221122221212211212122111111111111111111111", "positions_angstrom": [[4.132, 8.754, 5.912], [2.688, 8.373, 5.21], [9.576, 9.756, 12.156], [7.721, 10.191, 6.274], [8.166, 9.616, 11.322], [3.812, 10.216, 6.52], [1.936, 1.716, 6.031], [4.178, 4.273, 10.337], [4.604, 6.906, 11.791], [5.612, 3.394, 6.624], [0.353, 2.418, 8.12], [10.269, 0.332, 6.627], [8.254, 7.881, 8.448], [9.651, 2.731, 10.299], [8.756, 3.938, 7.883], [3.432, 5.638, 8.33], [9.342, 2.672, 8.714], [6.063, 8.523, 10.255], [4.367, 9.571, 11.742], [4.496, 1.77, 10.34], [4.604, 8.208, 10.828], [6.631, 3.262, 10.694], [6.665, 2.448, 13.236], [1.461, 6.632, 10.152], [0.407, 1.832, 6.582], [3.043, 1.366, 8.3], [9.001, 9.326, 8.43], [4.945, 4.82, 6.201], [0.233, 7.231, 5.532], [2.212, 8.378, 12.131], [9.237, 6.753, 5.97], [3.592, 7.939, 9.617], [8.638, 3.799, 6.256], [2.546, 6.866, 8.955], [3.883, 5.871, 6.776], [1.753, 7.31, 6.058], [1.094, 7.323, 11.642], [6.97, 3.711, 12.249], [2.437, 10.416, 10.42], [9.83, 2.774, 5.755], [2.514, 5.866, 5.88], [5.71, 3.415, 8.228], [1.828, 2.351, 10.446], [2.752, 9.873, 11.934], [7.04, 8.724, 6.054], [8.454, 4.21, 12.476], [2.606, 0.464, 13.065], [8.46, 1.379, 8.236], [5.263, 3.244, 9.822], [10.439, 0.572, 11.604], [4.424, 7.41, 6.8], [7.425, 8.208, 11.059], [5.634, 8.903, 5.25], [5.763, 6.51, 12.903], [0.349, 2.116, 11.238], [9.16, 6.843, 7.593], [8.917, 5.226, 5.543], [2.969, 1.331, 9.87], [8.201, 7.306, 9.949], [3.354, 1.25, 6.732], [6.888, 8.104, 7.576], [10.276, 8.283, 11.738], [7.098, 3.296, 5.959], [4.581, 2.198, 6.22], [8.854, 0.055, 7.386], [9.008, 5.363, 15.249], [7.088, 7.424, 12.451], [1.863, 7.658, 7.677], [5.96, 4.935, 12.628], [2.266, 4.257, 15.809], [9.016, 6.52, 16.332], [8.114, 7.74, 5.308], [9.205, 0.85, 23.372], [9.546, 9.602, 19.264], [0.136, 4.529, 19.049], [6.396, 0.847, 23.422], [9.206, 4.352, 23.369], [8.146, 7.808, 19.751], [1.466, 2.598, 21.61], [3.961, 7.848, 23.373], [8.08, 7.779, 15.93], [2.446, 0.645, 15.948], [1.601, 7.901, 17.901], [0.0, 9.597, 22.998], [8.204, 2.76, 17.659], [4.313, 2.548, 19.354], [3.956, 0.855, 23.368], [8.191, 5.968, 17.702], [7.833, 0.849, 21.899], [5.32, 4.397, 19.512], [3.997, 6.098, 21.413], [0.456, 9.623, 17.708], [9.212, 7.85, 23.372], [8.135, 4.367, 19.754], [2.945, 9.588, 17.88], [3.953, 4.352, 23.373], [6.395, 4.348, 23.423], [3.991, 2.605, 21.413], [6.681, 4.326, 17.95], [5.25, 6.099, 22.999], [3.838, 9.681, 15.947], [2.585, 4.35, 21.897], [9.517, 2.662, 19.208], [9.452, 6.131, 19.376], [4.128, 6.096, 19.32], [6.716, 2.599, 21.609], [0.003, 6.099, 22.994], [0.476, 2.478, 17.611], [5.434, 0.696, 19.468], [8.124, 1.016, 19.688], [0.125, 0.874, 19.51], [9.242, 2.598, 21.415], [1.767, 4.1, 17.828], [6.934, 0.922, 17.975], [7.833, 4.349, 21.898], [4.285, 9.566, 19.385], [9.245, 9.597, 21.415], [1.146, 4.349, 23.42], [2.991, 2.502, 17.86], [1.63, 0.822, 18.08], [1.146, 0.848, 23.426], [6.402, 7.85, 23.424], [6.719, 9.598, 21.607], [5.245, 2.599, 22.996], [2.678, 6.028, 17.805], [8.118, 9.699, 17.875], [6.721, 6.1, 21.612], [5.253, 9.597, 22.997], [1.469, 9.599, 21.61], [3.996, 9.596, 21.416], [0.174, 7.765, 19.414], [9.246, 6.1, 21.412], [5.36, 6.1, 17.616], [2.588, 7.85, 21.899], [2.582, 0.849, 21.899], [2.857, 0.818, 19.777], [2.818, 4.3, 19.714], [1.472, 6.101, 21.605], [5.264, 6.831, 14.364], [-0.004, 2.598, 22.999], [3.014, 7.891, 15.948], [7.838, 7.849, 21.9], [1.152, 7.847, 23.422], [2.776, 7.826, 19.703], [1.19, 5.996, 12.555], [5.678, 2.54, 17.86], [10.143, 2.887, 14.758], [1.73, 2.295, 14.693], [6.812, 7.877, 17.966], [6.421, 4.281, 16.003], [3.497, 3.022, 13.336], [7.988, 2.944, 15.298], [7.341, 0.974, 15.93], [4.031, 5.818, 15.856], [7.435, 9.626, 14.962], [5.472, 9.639, 17.267], [2.718, 4.268, 11.845], [10.136, 4.71, 13.591], [5.195, -0.297, 14.496], [9.177, 9.886, 13.682], [-0.012, 6.802, 16.983], [4.81, 1.281, 13.052], [0.775, 3.109, 12.436], [5.305, 7.857, 19.535]]}, "run_times": ["melt and quench of 2 cells with the learned potential PET-MAD, 64 runs (164 atoms): 2,638 to 8,267 s each on 4 vCPUs (AMD EPYC, Intel Xeon).", "r²SCAN relaxation, 128 runs (164 atoms): 107 to 719 s each on 16 vCPUs (AMD EPYC, Intel Xeon).", "HSE06 single point, 4 runs (164 atoms): 399 to 619 s each on 16 vCPUs (AMD EPYC, Intel Xeon)."]}